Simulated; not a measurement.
{"formula": "InNF", "space_group": "C2/m", "property": "spin–orbit splittings at the band edges", "method": {"name": "r²SCAN with spin–orbit coupling", "program": "dft", "known_error": "In our tests on 11 semiconductors with no atom heavier than tellurium, r²SCAN's split-off energies were typically 5% under the measured ones (in Carrier and Wei, arXiv:cond-mat/0403409), while its gaps are usually too narrow, and its spin splittings have had only one test against measurement (Sakano et al., arXiv:1205.3005)."}, "notes": ["The bands, and so the gap, were made self-consistent with spin–orbit coupling, with no atom moved.", "The crystal has an inversion, which with time reversal keeps every level twofold, so no band's spins are split.", "Coordinates of k are in the reciprocal axes of the conventional cell.", "The remaining notes are on the crystal's structure and ground state.", "The gap in r²SCAN+rVV10 is typically 20 to 30% too narrow, by our tests."], "structure": {"cell": {"a": 5.282, "b": 4.841, "c": 9.997, "beta": 102.45}, "sites": [["In", "4i", 0.1299, 0, 0.3362], ["N", "4g", 0, 0.3869, 0], ["F", "4i", 0.2563, 0, 0.5692]], "relaxed_in": "r²SCAN+rVV10", "starting_structure": "a calculated one from the Alexandria database"}, "values": {"r²SCAN_gap_without_the_coupling_eV": 1.9, "r²SCAN_gap_with_the_coupling_eV": 1.89, "valence_top_at": "zone-boundary point k = (1, 0, 0)", "conduction_bottom_at": "zone-boundary point k = (0.5, 0.5, 0)", "valence_spin_splitting_meV": 0, "valence_spin_splitting_coefficient_α_eV_Å": 0, "conduction_spin_splitting_meV": 0, "conduction_spin_splitting_coefficient_α_eV_Å": 0}, "ground_state": {"method": "r²SCAN+rVV10", "program": "dft", "energy_above_hull_meV_per_atom": 143, "magnetic_order": "none"}, "notes_on_the_results": {"notes": ["Without the coupling, neither edge is a threefold level that lies clear of the other bands, so no split-off energy is given."]}, "run_times": {"this_property": ["r²SCAN single point, 2 runs (6 atoms): 4 s (98 k-points) and 7 s (288 k-points) on 4 vCPUs (AMD EPYC).", "r²SCAN single point with band energies, 2 runs (6 atoms, 98 k-points): 4 s (bands at 39 k-points) and 8 s (bands at 169 k-points) on 4 vCPUs (AMD EPYC).", "r²SCAN+SOC single point with band energies (6 atoms, 98 k-points, with a search for the band edges over many further k-points): 6 s on 16 vCPUs (AMD EPYC).", "Together these used 3.1 vCPU-minutes."]}}